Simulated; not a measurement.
{"formula": "TaCoIr", "space_group": "C2/m", "property": "Bader charges", "method": {"name": "r²SCAN, with Bader's analysis of the density", "program": "our DFT code", "known_error": "In our tests on over 100 crystals, our DFT code's and VASP's mean charges of an element differed by 0.01 e in the median, and by about 0.3 e at most, in perchlorates, where our DFT code's match a calculation with all the electrons."}, "notes": ["Sites are numbered by element in the order of the structure's list, and are given only where an element's atoms differ by 0.05 e or more.", "A Bader charge is not an oxidation state: in a salt it's usually smaller, and in an alloy it also counts how the atoms share the space.", "Our own script averages the atoms' charges, and gives any maximum of the density on a bond between two like atoms of a non-metal or metalloid to those atoms.", "Electrons between the atoms, as in an electride, count as an atom's unless the density has a maximum there.", "The values leave out spin–orbit coupling.", "The remaining notes are on the crystal's structure and ground state.", "r²SCAN can give a metal moments that are too large, or that the real one lacks, and can choose the wrong order."], "structure": {"cell": {"a": 8.255, "b": 4.113, "c": 5.283, "beta": 102.45}, "sites": [["Ta", "4i", 0.3578, 0, 0.194], ["Co", "2a", 0, 0, 0], ["Co", "2c", 0, 0, 0.5], ["Ir", "4i", 0.3152, 0, 0.6881]], "relaxed_in": "r²SCAN", "starting_structure": "a calculated one from the Alexandria database"}, "values": {"mean_charges_e": {"Ta": 1.51, "Co": -0.03, "Ir": -1.48}, "charges_of_unlike_sites_e": {"Co1": -0.12, "Co2": 0.05}, "mean_basin_volumes_Å3": {"Ta": 12.4, "Co": 11.9, "Ir": 19.5}}, "ground_state": {"method": "r²SCAN", "program": "our DFT code", "energy_above_hull_meV_per_atom": 0, "magnetic_order": "ferromagnetic"}, "run_times": {"this_property": ["Our DFT code, r²SCAN single point with Bader charges (6 atoms, 1,152 k-points, spin-polarised): 97 s on 16 vCPUs (Intel Xeon)."]}}